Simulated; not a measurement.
{"formula": "C13H15FO2", "space_group": "P-1", "property": "Bader charges", "method": {"name": "r²SCAN+rVV10, with Bader's analysis of the density", "program": "our DFT code", "known_error": "In our tests on over 100 crystals, our DFT code's and VASP's mean charges of an element differed by 0.01 e in the median, and by about 0.3 e at most, in perchlorates, where our DFT code's match a calculation with all the electrons."}, "notes": ["Sites are numbered by element in the order of the structure's list, and are given only where an element's atoms differ by 0.05 e or more.", "A Bader charge is not an oxidation state: in a salt it's usually smaller, and in an alloy it also counts how the atoms share the space.", "Our own script averages the atoms' charges, and gives any maximum of the density on a bond between two like atoms of a non-metal or metalloid to those atoms.", "The remaining notes are on the crystal's structure and ground state.", "In a crystal of molecules, the gap in r²SCAN+rVV10 was typically 35 to 45% narrower than by G₀W₀ in our tests."], "values": {"mean_charges_e": {"C": 0.18, "H": 0.04, "O": -1.12, "F": -0.7}, "charges_of_unlike_sites_e": {"C1": 0.03, "C2": 0.0, "C3": 0.45, "C4": 0.02, "C5": -0.02, "C6": 0.43, "C7": 0.04, "C8": 0.02, "C9": -0.03, "C10": -0.04, "C11": 0.03, "C12": 1.0, "C13": 0.46, "H1": 0.02, "H2": 0.1, "H3": 0.05, "H4": 0.02, "H5": 0.02, "H6": 0.03, "H7": 0.02, "H8": 0.05, "H9": 0.02, "H10": 0.03, "H11": 0.04, "H12": 0.04, "H13": 0.03, "H14": 0.04, "H15": 0.05}, "mean_basin_volumes_Å3": {"C": 8.6, "H": 6.7, "O": 14.4, "F": 16.4}}, "structure": {"cell": {"a": 7.396, "b": 7.805, "c": 9.976, "alpha": 108.73, "beta": 93.46, "gamma": 105.71}, "sites": [["C", "2i", 0.0122, 0.1795, 0.2627], ["C", "2i", -0.0044, 0.7127, 0.2134], ["C", "2i", 0.0291, 0.1955, 0.4186], ["C", "2i", 0.0807, 0.7549, 0.9899], ["C", "2i", 0.113, 0.2851, 0.0613], ["C", "2i", 0.126, 0.7508, 0.1257], ["C", "2i", 0.1568, 0.7477, 0.7504], ["C", "2i", 0.1772, 0.2875, 0.2092], ["C", "2i", 0.1955, 0.3259, 0.8386], ["C", "2i", 0.248, 0.325, 0.9744], ["C", "2i", 0.2385, 0.8021, 0.9061], ["C", "2i", 0.2846, 0.8227, 0.6553], ["C", "2i", 0.4989, 0.7488, 0.4983], ["H", "2i", 0.0306, 0.971, 0.8041], ["H", "2i", 0.0456, 0.7185, 0.3195], ["H", "2i", 0.0994, 0.1023, 0.4457], ["H", "2i", 0.1007, 0.3434, 0.4892], ["H", "2i", 0.1076, 0.5923, 0.7], ["H", "2i", 0.2323, 0.4355, 0.2834], ["H", "2i", 0.2964, 0.2288, 0.2058], ["H", "2i", 0.3026, 0.3545, 0.7723], ["H", "2i", 0.3142, 0.9553, 0.9512], ["H", "2i", 0.3424, 0.7297, 0.9186], ["H", "2i", 0.3972, 0.3548, 1.0143], ["H", "2i", 0.3999, 0.9548, 0.7134], ["H", "2i", 0.3946, 0.1174, 0.4347], ["H", "2i", 0.4298, 0.7722, 0.4085], ["H", "2i", 0.4325, 0.3607, 0.5421], ["O", "2i", 0.1659, 0.8656, 0.5602], ["O", "2i", 0.3635, 0.6828, 0.5803], ["F", "2i", 0.3131, 0.7892, 0.1755]], "relaxed_in": "r²SCAN+rVV10", "starting_structure": "a measured one from the Crystallography Open Database"}, "ground_state": {"method": "r²SCAN+rVV10", "program": "our DFT code", "energy_above_hull_meV_per_atom": 184, "magnetic_order": "none"}, "notes_on_the_results": {"notes": ["The remaining notes are on the crystal's structure and ground state.", "Its volume ends 8% smaller than in the measured structure from which it began. The calculation leaves out thermal and zero-point expansion."]}, "run_times": {"this_property": ["Our DFT code, r²SCAN+rVV10 single point with Bader charges (62 atoms, 80 k-points): 37 s on 16 vCPUs (AMD EPYC)."]}}